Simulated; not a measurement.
{"formula": "C14H16Cl2N4O4", "space_group": "C2/c", "property": "relaxed structure and formation energy", "method": {"name": "r²SCAN+rVV10", "program": "dft", "known_error": "On molecular and organic crystals with hydrogen in our tests, none with a Hubbard U, it put 14 formation energies 0.1 eV per atom below their measured enthalpies, and made volumes 5% too small, on average. Its competing phases and elements may have used any of our builds. Put on one zero, their energies agreed within 0.13 meV per atom in nine of ten, but about one magnetic run in fifty ended in another state."}, "notes": ["The hull is built from a list of measured and predicted phases of these elements, in the same method. Most of those were relaxed by a learned potential and then loosely by DFT, which in a few left the potential's cell as it was.", "The formation energy leaves out zero-point energy, which matters with so much hydrogen, and in our tests those of compounds rich in N–H bonds lay 0.06 to 0.19 eV per atom below their measured enthalpies.", "The cohesive energy is relative to free atoms, and not to free molecules.", "An organic compound can lie far above the hull and still keep, since its bonds change only over high barriers.", "The groups are judged by their atoms' distances, and leave out bonds to metals.", "A label such as C1 counts that element's sites, in the structure's order.", "The formation energy is relative to graphite, H₂ molecules, O₂ molecules, N₂ molecules and Cl₂ molecules.", "Our list of phases has no other structure of this formula, so none was compared.", "In a crystal of molecules, the gap in r²SCAN+rVV10 was typically 35 to 45% narrower than by G₀W₀ in our tests."], "structure": {"cell": {"a": 21.299, "b": 4.828, "c": 17.74, "beta": 121.92}, "sites": [["C", "8f", 0.0023, 0.0114, 0.2096], ["C", "8f", 0.0627, 0.2211, 0.6511], ["C", "8f", 0.0943, 0.4276, 0.5156], ["C", "8f", 0.1155, 0.4563, 0.9607], ["C", "8f", 0.1253, 0.4705, 0.1022], ["C", "8f", 0.1655, 0.2407, 0.9904], ["C", "8f", 0.1764, 0.255, 0.1293], ["H", "8f", 0.0301, 0.2001, 0.2088], ["H", "8f", 0.0526, 0.0012, 0.3506], ["H", "8f", 0.0542, 0.2608, 0.4919], ["H", "8f", 0.0932, 0.4678, 0.3939], ["H", "8f", 0.1293, 0.4495, 0.221], ["H", "8f", 0.183, 0.1355, 0.9505], ["H", "8f", 0.2027, 0.1648, 0.1952], ["H", "8f", 0.2333, -0.0118, 0.0982], ["O", "8f", 0.0411, 0.0466, 0.5934], ["O", "8f", 0.0448, 0.226, 0.7133], ["N", "8f", 0.1077, 0.4396, 0.6628], ["N", "8f", 0.1937, 0.1484, 0.0735], ["Cl", "8f", 0.1884, 0.2042, 0.3392]], "relaxed_in": "r²SCAN+rVV10", "before_relaxation": {"source": "a measured one from the Crystallography Open Database", "space_group": "C2/c", "cell": {"a": 21.659, "b": 4.874, "c": 17.943, "beta": 120.4}, "sites": [["C", "8f", 0.0025, 0.013, 0.21], ["C", "8f", 0.0619, 0.2223, 0.6511], ["C", "8f", 0.0962, 0.4331, 0.5196], ["C", "8f", 0.1179, 0.4486, 0.966], ["C", "8f", 0.1258, 0.472, 0.1045], ["C", "8f", 0.1672, 0.2389, 0.9956], ["C", "8f", 0.1765, 0.263, 0.132], ["H", "8f", 0.0248, 0.1812, 0.2065], ["H", "8f", 0.045, 0.0012, 0.3406], ["H", "8f", 0.0625, 0.2927, 0.4992], ["H", "8f", 0.099, 0.4882, 0.4097], ["H", "8f", 0.1261, 0.4819, 0.2132], ["H", "8f", 0.1812, 0.1576, 0.9596], ["H", "8f", 0.1978, 0.1991, 0.1885], ["H", "8f", 0.2253, 0.0228, 0.0956], ["O", "8f", 0.0398, 0.058, 0.593], ["O", "8f", 0.045, 0.2217, 0.7136], ["N", "8f", 0.1074, 0.435, 0.6642], ["N", "8f", 0.1945, 0.1541, 0.0774], ["Cl", "8f", 0.1894, 0.2186, 0.3407]]}}, "values": {"formation_energy_eV_per_atom": -0.342, "energy_above_hull_meV_per_atom": 211, "cohesive_energy_eV_per_atom": 4.8, "band_gap_eV": 3.16, "gap_is_direct": false, "least_direct_gap_eV": 3.22, "density_g_per_cm3": 1.61, "volume_Å3_per_atom": 9.68, "magnetic_order": "none", "covalent_groups_of_non_metals_per_formula_unit": {"C14H16N4O4": 1}, "dimensions_of_bonding": 0, "is_polar": false, "nearest_neighbours_Å": {"H–N": 1.03, "C–H": 1.08, "C–O": 1.21, "C–N": 1.33, "H–Cl": 1.98}, "neighbours": {"C1": "2 H at 1.09 Å (109° apart), 1 O at 1.44 Å and 1 C at 1.49 Å (O–C–C 108°)", "C2": "2 O at 1.21 and 1.34 Å and 1 N at 1.37 Å", "C3 and C4": "1 H at 1.08 Å and 2 C at 1.38 to 1.40 Å (C–C–C 119 to 121°)", "C5": "1 N at 1.38 Å and 2 C at 1.40 Å", "C6 and C7": "1 H at 1.08 Å, 1 N at 1.33 to 1.34 Å and 1 C at 1.38 to 1.40 Å (N–C–C 118 to 120°)", "H1, H2, H3, H4, H6 and H7": "1 C at 1.08 to 1.09 Å", "H5": "1 N at 1.03 Å, facing 1 Cl at 2.14 Å (N–H···Cl 171°)", "H8": "1 N at 1.05 Å, facing 1 Cl at 1.98 Å (N–H···Cl 172°)", "O1": "1 C at 1.21 Å", "O2": "2 C at 1.34 and 1.44 Å (113° apart)", "N1 and N2": "1 H at 1.03 to 1.05 Å and 2 C at 1.33 to 1.38 Å (C–N–C 123 to 126°)", "Cl": "1 H at 1.98 Å"}, "lowest_mixture_of_other_formulas": [{"formula": "C", "share_of_atoms": 0.312}, {"formula": "NH4Cl", "space_group": "P-43m", "share_of_atoms": 0.3, "formation_energy_eV_per_atom": -0.706, "structure_is_from": "the Materials Project"}, {"formula": "NH4HCO3", "space_group": "Pccn", "share_of_atoms": 0.25, "formation_energy_eV_per_atom": -0.965, "structure_is_from": "the Materials Project"}, {"formula": "NH4CH2O2N", "space_group": "Ibam", "share_of_atoms": 0.138, "formation_energy_eV_per_atom": -0.731, "structure_is_from": "the Materials Project"}], "energy_above_that_mixture_meV_per_atom": 211}, "measured": ["Measured at an unlisted temperature: a = 21.659 Å, b = 4.874 Å, c = 17.943 Å and β = 120.40° (Xia et al., CrystEngComm, 2009; COD 7201058). The relaxed volume is 5.2% smaller. In the measured cell, the relaxed fractional coordinates put every atom but H within 0.09 Å of its measured place, and every H within 0.27 Å. A measured place of H is often rough, above all where it was found with X-rays, which hardly see H and put it too near the atom that it is bonded to."], "notes_on_the_results": {"notes": ["DFT reaches this structure both by itself and after a learned potential has taken the relaxation's first steps. No distortion of lower symmetry was looked for, except any that an order of spins or orbitals brings, so the crystal may be unstable against one.", "Its volume ends 5% smaller than in the measured structure from which it began. The calculation leaves out thermal and zero-point expansion.", "The strongest bonds, judged by their lengths, form separate C₁₄H₁₆O₄N₄ groups and single Cl atoms, and the shortest contact between those is H–Cl at 1.98 Å. Between atoms other than H it is O–O at 2.85 Å.", "No moments survive from a start with parallel spins.", "The band gap is indirect, from a point near k = (1, 0.2, 0) to the zone-boundary point k = (0.5, 0.5, 0). The least direct gap lies at the zone-boundary point k = (0.5, 0.5, −0.5). Here k is in the reciprocal axes of the conventional cell."]}, "run_times": {"relaxation_and_ground_state": ["The learned potential PET-MAD, first guess at the structure, which DFT may not use (80 atoms): 55 s on 4 vCPUs (AMD EPYC).", "r²SCAN+rVV10 single point, 2 runs (80 atoms, 24 k-points, spin-polarised): 32 to 35 s each on 16 vCPUs (Intel Xeon).", "r²SCAN+rVV10 relaxation, 4 runs (80 atoms): from 15 s (12 k-points, 3 steps) to 38 s (12 k-points, 12 steps) on 16 vCPUs, summing to 1.9 min.", "r²SCAN+rVV10 single point with band energies, 2 runs (80 atoms, 24 k-points, bands at 38 k-points): 17 to 39 s each on 16 vCPUs.", "Together these used 67 vCPU-minutes."]}}